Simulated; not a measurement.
{"material": "amorphous Al₃₅Si₂₈B₁₉Zr₁₈ oxynitride with 45% N", "family": "silicate glasses and oxynitrides", "design": {"base": "Al", "second": "Si", "second_percent": 28, "third": "Zr", "third_percent": 18, "fourth": "B", "fourth_percent": 19, "nitrogen": 45}, "nominal_atomic_percent": {"Al": 14.51, "B": 7.88, "N": 26.35, "O": 32.2, "Si": 11.61, "Zr": 7.46}, "method": "One cell of this glass, which learned potentials quenched from the melt and DFT then relaxed. One cell's values scatter about the glass's. Springs kept the hot anions from pairing. So fast a quench leaves more disorder than a real glass has, and the composition may really crystallise or unmix. VASP then calculated the cells in r²SCAN+rVV10 at one k-point, without spin. A cell counts as relaxed if no force is over 0.15 eV/Å. A learned potential proposes how the ions follow a strain or a field, and directions in which it slides are pinned. That can leave one cell's modulus a fifth too high. The moduli are Voigt's averages, an upper bound. Neighbours are counted within 1.32 times the cation's usual distance to its three nearest anions, and their means are over the cations. The mean bond length averages each kind of bond's median. The formation energy is from the elements' crystals and molecules, whose runs had their own cutoff and k-meshes, with no correction. The electrons' responses are plain r²SCAN's. The spectrum is of independent electrons on a finer mesh, with the empty bands raised by HSE06's shift. Tauc's line is fitted where α is 30,000 to 200,000 per cm, and no gap is given where it ends well below the cells' lowest transitions. The index is at 633 nm, from ε∞ in a finite field, with that spectrum's dispersion.", "check_against_measurements": {"summary": "Against measurements on dense films and bulk glasses of oxides and oxynitrides, this method's mean error, and its root-mean-square error in a change, were: density 1% low and 5% (45 cases); Young's modulus 18% low and 21% (29 cases); index 1% high and 3% (34 cases); dielectric constant κ 3% low and 37% (76 cases); Tauc gap 13% low and 23% (31 cases, and 1 with no value). Over amorphous materials of all sorts, they were 1% high and 2% for 50 bond lengths, and 1% high and 13% for 53 coordination numbers. No formation energy or thermal conductivity was compared.", "properties": {"density": {"bar": "met", "least_change_taken_as_resolved": "12%"}, "Young's modulus": {"bar": "missed, with an error in a change of 21% (23% among films), against a bar of 11% and 64% for predicting no change", "least_change_taken_as_resolved": "26%"}, "refractive index": {"bar": "missed, with an error in a change of 4.1% among films, against a bar of 3.5% and 19% for predicting no change", "least_change_taken_as_resolved": "7%"}, "dielectric constant κ": {"bar": "missed, with an error in a change of 37% (45% among films), against a bar of 15% and 90% for predicting no change", "least_change_taken_as_resolved": "45%"}, "Tauc gap": {"bar": "missed, with an error in a change of 23%, against a bar of 9% and 39% for predicting no change", "least_change_taken_as_resolved": "26%"}, "mean bond length": {"bar": "missed, with an error in a change of 2.7% among films, against a bar of 2% and 22% for predicting no change", "least_change_taken_as_resolved": "4%"}, "mean coordination number": {"bar": "missed, with an error in a change of 13% (15% among films), against a bar of 10% and 69% for predicting no change", "least_change_taken_as_resolved": "17%"}}}, "caution": "Some of these results are doubtful; see the notes after them.", "atoms_in_the_cell": {"Al": 15, "B": 8, "N": 27, "O": 32, "Si": 11, "Zr": 8}, "density_g_per_cm3": 3.625, "youngs_modulus_gpa": 147.414, "mean_coordination": 4.452, "mean_bond_length_angstrom": 1.851, "formation_energy_ev_per_atom": -2.204, "static_dielectric_constant": 12.301, "refractive_index": 2.022, "tauc_gap_ev": 3.425, "bulk_modulus_gpa": 104.857, "shear_modulus_gpa": 58.235, "electronic_dielectric_constant": 3.936, "hse06_gap_between_levels_at_gamma_ev": 3.465, "failures": [], "structure_from_the_learned_potential": {"cubic_cell_side_angstrom": 10.351, "positions_angstrom": {"Al": [[9.706, 1.547, 0.637], [4.752, 3.362, 8.292], [6.109, 7.754, 3.231], [7.419, 2.626, 7.08], [3.759, 2.683, 4.239], [9.081, 0.865, 5.39], [4.516, 2.711, 0.512], [10.243, 2.604, 8.142], [1.751, 3.519, 1.793], [5.303, 4.932, 5.963], [4.373, 10.023, 3.722], [2.236, 0.593, 1.426], [6.317, 0.255, 5.59], [2.176, 2.732, 9.581], [4.15, 10.325, 8.33]], "B": [[5.227, 6.574, 1.016], [0.074, 8.748, 4.973], [7.323, 5.271, 3.744], [3.93, 1.395, 6.325], [3.452, 5.53, 9.61], [0.061, 1.669, 2.873], [8.681, 7.623, 3.127], [1.903, 6.366, 2.047]], "N": [[0.521, 0.48, 2.204], [2.296, 5.9, 8.767], [0.976, 6.742, 0.913], [1.976, 7.414, 3.052], [7.419, 1.385, 8.422], [7.699, 4.092, 2.858], [10.257, 2.824, 1.957], [8.813, 8.366, 1.807], [7.671, 6.685, 3.475], [2.955, 2.134, 5.83], [5.172, 3.811, 1.911], [0.518, 1.5, 9.484], [2.76, 2.218, 0.927], [5.06, 1.372, 3.974], [1.299, 4.951, 5.978], [5.575, 8.895, 4.765], [5.672, 6.544, 6.809], [4.899, 6.584, 2.449], [5.817, 1.317, 0.898], [9.754, 7.985, 3.978], [6.625, 6.664, 0.624], [4.384, 6.407, 10.188], [4.976, 0.731, 6.783], [9.898, 6.05, 8.996], [2.614, 5.124, 2.125], [6.23, 9.181, 1.972], [8.278, 0.247, 0.259]], "O": [[3.779, 10.095, 1.955], [1.102, 4.138, 0.033], [10.164, 4.849, 3.614], [10.248, 9.315, 8.654], [2.821, 9.568, 4.375], [6.619, 4.895, 4.789], [10.048, 1.864, 6.588], [3.579, 7.222, 5.393], [10.293, 9.968, 5.372], [4.217, 4.436, 4.359], [5.955, 3.266, 9.697], [1.106, 7.913, 5.551], [7.384, 5.581, 8.888], [8.165, 2.743, 0.413], [4.887, 9.578, 9.827], [1.517, 3.381, 7.931], [3.868, 1.895, 8.91], [10.027, 1.879, 4.174], [2.138, 2.836, 3.516], [7.886, 9.974, 6.302], [3.65, 4.13, 9.682], [7.952, 0.624, 2.914], [8.804, 5.941, 6.498], [8.828, 3.688, 7.836], [8.985, 5.22, 1.091], [3.797, 4.48, 7.116], [7.485, 1.833, 5.415], [2.402, 10.186, 8.188], [1.674, 9.638, 0.288], [5.988, 3.599, 7.011], [4.679, 8.688, 7.528], [7.565, 8.24, 8.983]], "Si": [[5.167, 10.063, 0.993], [9.324, 4.224, 2.364], [7.827, 9.811, 1.727], [2.458, 8.012, 4.546], [7.15, 1.606, 10.084], [1.149, 10.202, 9.156], [4.211, 5.047, 2.755], [0.949, 5.722, 9.868], [4.921, 7.885, 6.095], [2.222, 4.852, 7.39], [8.746, 5.355, 8.003]], "Zr": [[6.594, 2.207, 2.93], [10.201, 6.138, 5.136], [8.382, 9.893, 8.302], [0.635, 8.584, 1.958], [6.899, 4.547, 0.708], [5.761, 7.244, 8.75], [8.582, 7.016, 0.065], [1.13, 2.914, 5.355]]}}, "structure_relaxed_by_dft": {"cubic_cell_side_angstrom": 10.35, "positions_angstrom": {"Al": [[9.702, 1.55, 0.629], [4.754, 3.334, 8.281], [6.111, 7.76, 3.236], [7.437, 2.636, 7.061], [3.736, 2.673, 4.252], [9.062, 0.86, 5.369], [4.517, 2.712, 0.522], [10.24, 2.589, 8.132], [1.745, 3.531, 1.788], [5.309, 4.931, 5.979], [4.349, 10.021, 3.732], [2.241, 0.593, 1.414], [6.281, 0.278, 5.575], [2.19, 2.74, 9.57], [4.143, 10.319, 8.331]], "B": [[5.234, 6.584, 1.028], [0.068, 8.729, 4.96], [7.328, 5.287, 3.752], [3.896, 1.375, 6.32], [3.462, 5.514, 9.606], [0.067, 1.666, 2.865], [8.694, 7.623, 3.111], [1.927, 6.379, 2.055]], "N": [[0.521, 0.486, 2.171], [2.312, 5.898, 8.758], [0.997, 6.758, 0.911], [1.993, 7.428, 3.059], [7.453, 1.403, 8.412], [7.698, 4.095, 2.874], [10.248, 2.827, 1.953], [8.831, 8.388, 1.799], [7.679, 6.695, 3.475], [2.91, 2.106, 5.826], [5.176, 3.805, 1.919], [0.529, 1.487, 9.471], [2.761, 2.226, 0.928], [5.054, 1.37, 4.003], [1.287, 4.95, 5.977], [5.566, 8.897, 4.762], [5.674, 6.547, 6.822], [4.917, 6.571, 2.47], [5.818, 1.317, 0.903], [9.774, 7.965, 3.953], [6.639, 6.671, 0.628], [4.392, 6.366, 10.216], [4.963, 0.75, 6.793], [9.896, 6.047, 9.003], [2.618, 5.123, 2.146], [6.24, 9.179, 1.972], [8.272, 0.271, 0.252]], "O": [[3.778, 10.1, 1.968], [1.125, 4.156, 0.039], [10.168, 4.843, 3.618], [10.242, 9.29, 8.682], [2.81, 9.566, 4.405], [6.604, 4.908, 4.79], [10.02, 1.847, 6.582], [3.579, 7.215, 5.416], [10.252, 9.943, 5.372], [4.217, 4.414, 4.371], [5.962, 3.236, 9.695], [1.1, 7.895, 5.561], [7.387, 5.579, 8.9], [8.163, 2.769, 0.412], [4.871, 9.574, 9.836], [1.512, 3.381, 7.932], [3.854, 1.874, 8.904], [10.018, 1.865, 4.166], [2.126, 2.825, 3.508], [7.852, 9.993, 6.285], [3.659, 4.105, 9.666], [7.94, 0.632, 2.92], [8.785, 5.969, 6.511], [8.842, 3.696, 7.809], [8.984, 5.238, 1.106], [3.804, 4.458, 7.107], [7.476, 1.856, 5.389], [2.399, 10.154, 8.161], [1.697, 9.634, 0.277], [5.999, 3.595, 7.018], [4.697, 8.697, 7.529], [7.562, 8.255, 8.963]], "Si": [[5.174, 10.065, 1.006], [9.316, 4.224, 2.368], [7.831, 9.822, 1.716], [2.455, 8.001, 4.568], [7.135, 1.636, 10.071], [1.157, 10.189, 9.147], [4.218, 5.037, 2.766], [0.961, 5.738, 9.861], [4.932, 7.883, 6.096], [2.228, 4.849, 7.379], [8.745, 5.356, 8.008]], "Zr": [[6.599, 2.226, 2.973], [10.185, 6.13, 5.145], [8.389, 9.901, 8.276], [0.65, 8.582, 1.949], [6.898, 4.552, 0.706], [5.755, 7.266, 8.76], [8.577, 7.031, 0.054], [1.106, 2.911, 5.34]]}}, "notes_on_the_results": {"known_limit": "Over the 6 cells of amorphous Al₃₅Si₂₈B₁₉Zr₁₈ oxynitride with 45% N, 4 of the 47 B atoms have only two neighbours. The learned potential's fast quench often leaves such atoms, so boron's coordination here, and the properties that depend on it, needn't be a real glass's."}, "run_times": ["melt and quench on the learned potential PET-MAD-S 1.6 (with VASP's single points, to correct its pressure), 6 runs (99 to 101 atoms): 5,174 to 5,869 s each on 4 vCPUs (AMD EPYC).", "r²SCAN+rVV10 relaxation in VASP, 6 runs (99 to 101 atoms): 263 to 433 s each on 16 vCPUs (AMD EPYC).", "r²SCAN response to a field in VASP, 4 runs (99 to 101 atoms): 1,044 to 1,193 s each on 16 vCPUs (AMD EPYC).", "r²SCAN+rVV10 force constants in VASP, 4 runs (99 to 101 atoms): 344 to 571 s each on 16 vCPUs (AMD EPYC, Intel Xeon).", "r²SCAN+rVV10 elastic constants in VASP, 6 runs (99 to 101 atoms): 516 to 1,030 s each on 16 vCPUs (AMD EPYC, Intel Xeon).", "HSE06 levels in VASP, 4 runs (99 to 101 atoms): 144 to 157 s each on 16 vCPUs (AMD EPYC).", "r²SCAN optical spectrum in VASP, 4 runs (99 to 101 atoms): 405 to 787 s each on 16 vCPUs (AMD EPYC, Intel Xeon)."]}